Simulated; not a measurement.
{"step": "SiH3N(CH3)2* → N(CH3)2* + SiH3*", "face": "tetragonal WSi₂(112)", "about": "Part of a network of reactions for the thermal atomic layer deposition of WSi2 on itself. The slab was cut from the crystal at rev-vdW-DF2's lattice (a = 3.226, c = 7.858 Å), and is 8.4 Å thick, with its lowest 57% of atoms held and Si outermost. In rev-vdW-DF2 it had the lowest surface energy of 19 endings of 9 low-index faces that aren't polar, each in its smallest cell, at chemical potentials midway between those of the film's equilibria with its two neighbouring solids. In rev-vdW-DF2's tests of this slab with Cl, CO and an adatom, a finer k-mesh than the energies' moved an energy of adsorption by up to 0.005 eV (0.3%), a wider cell (where the site was the same) by 0.04 eV (2.4%), and more held layers by 0.09 eV (5.5%), where the percentages are of those energies' mean size. Its outer atoms shift off their symmetric places, in patterns that lie within 0.02 eV a cell of one another. The film is taken to be this form of the crystal, though it may grow in another, or be amorphous.", "method": "Plane-wave PAW DFT in our DFT code. rev-vdW-DF2 made the structures and vibrations, from starts that learned potentials proposed, and r²SCAN+rVV10, optB88-vdW and RPBE are single points on those structures. optB88-vdW is close kin to rev-vdW-DF2, so their agreement shows little, and RPBE has no dispersion, so it binds large fragments too weakly. A star marks what is adsorbed. Each fragment is alone in its cell on a clean face, where a film that grows is crowded and rough. Energies are electronic, with no zero-point energy unless they say so. The slab is W24Si60, with its lowest 48 atoms held, in a cell of 1.24 nm² by 25 Å, with a dipole correction. Its k-mesh is 2×2 shifted for structures and 3×3 for energies, which are extrapolated from a Gaussian smearing of 0.2 eV. Each energy had a search for lower electronic states. rev-vdW-DF2's also tested for a magnet, and the other methods have spin only where it found one. Wavenumbers are with the slab held still, so by the reduced mass the stretch of a bond to one of its atoms is too low, by up to about half where that atom is much the lighter. Reactants and products are each at their lowest found, and apart, from runs that aren't among those timed here. For a metal complex that any cycle doses, a whole silane, H2, O2, O3 and N2O, that is only among the forms in which it lands from the gas. Free molecules and solids were relaxed in rev-vdW-DF2 too, in cells and meshes of their own, and each method has one cutoff for them and the slab. Atoms count as bonded within 1.22 times the sum of their covalent radii plus 0.1 Å, and hollows of different stacking aren't told apart.", "search": "The learned potential PET-MAD began 18 scans and 40 guesses with the bonds half made, and refined the lowest, which it also tried at 24 other places. Another learned potential climbed from 32 copies of the lowest tops. DFT tried 3 of the lowest paths, and a lower one may exist. Moves between sites and conformers are taken to be faster than the step. One calculator jumped between all these structures, which is the likely cause of any warning on its trajectory's energy.", "known_errors": ["Against 15 barriers of small molecules on Ru, Rh, Ir and NiAl, derived from measurements (three are those of functionals that match molecular beams, one of them RPBE), the mean absolute error was 0.41 eV (46% of the mean size) in rev-vdW-DF2, 0.50 (55%) in r²SCAN+rVV10, 0.35 (39%) in optB88-vdW and 0.16 (18%) in RPBE. On average rev-vdW-DF2 put the 7 from the gas 0.56 eV (77%) too low, the 5 splittings on the surface 0.29 eV (31%) too low and the 3 recombinations 0.28 eV (22%) too high. In rev-vdW-DF2, 29 differences between them of over 0.2 eV (0.87 on average) were 58% off, and 86% had the right sign. So rev-vdW-DF2 missed our pass mark (0.2 eV and 25%, with differences under 50% off and 85% right in sign). RPBE met it. Trends between faces are barely tested. No measured case had a halogen, a precursor or a large ligand, or was on Mo or a silicide.", "A random 162 steps were searched again on PET-MAD alone, about three times as hard and from another seed. In rev-vdW-DF2 its top was over 0.1 eV lower (about 14% of a typical barrier) in 24, and that much higher in 11. Only 10 of the lower ones were converged saddles that lead to the products, and those were at most 0.5 eV lower.", "As a test of the program alone, VASP made r²SCAN+rVV10 single points on the same structures for 1099 steps of smaller fragments without spin. Its barriers differed from our DFT code's by a mean 0.004 eV (0.6% of their mean size), and by at most 0.03."], "outcome": "The top is a saddle that was converged on DFT's forces, with a negative curvature along its mode. DFT relaxations from its two sides gave the structures before and after it. Those could stop at 0.05 eV/Å, so either may be a shelf and no true minimum.", "top_above_the_reactants_eV": {"rev-vdW-DF2": 0.61, "r²SCAN+rVV10": 0.7, "optB88-vdW": 0.64, "RPBE": 0.63, "range": "0.09 eV, 14% of their mean size (0.09 eV without RPBE)"}, "top_above_the_free_molecule_eV": {"rev-vdW-DF2": -0.71, "r²SCAN+rVV10": -0.73, "optB88-vdW": -0.69, "RPBE": 0.39, "range": "1.12 eV, 178% of their mean size (0.04 eV without RPBE)", "signs": "differ, but only by RPBE's"}, "reaction_energy_eV": {"rev-vdW-DF2": -0.57, "r²SCAN+rVV10": -0.62, "optB88-vdW": -0.61, "RPBE": -0.98, "range": "0.41 eV, 59% of their mean size (0.05 eV without RPBE)", "signs": "agree"}, "rates": {"about": "By transition-state theory, at kT/h over the highest in free energy of the top and the two sides, with no tunnelling, diffusion or count of equivalent paths. Where two fragments meet, a constant is per site, and is to be multiplied by both coverages. The adsorbate's atoms vibrate harmonically on a rigid slab, with imaginary modes and those under 50 cm⁻¹ raised to that, which understates the entropy of what is loosely bound.", "°C": [200, 300, 400], "forward": {"rev-vdW-DF2_zero_point_change_to_the_top_eV": -0.05, "rev-vdW-DF2_prefactor_over_the_top_at_300_°C_per_s": "2.2e+12", "log10_rate_constant_per_s": {"rev-vdW-DF2": [6.3, 7.4, 8.1], "r²SCAN+rVV10": [5.3, 6.6, 7.4], "optB88-vdW": [5.9, 7.1, 7.9], "RPBE": [6.1, 7.2, 8.0], "range": [1.0, 0.8, 0.7], "range_without_RPBE": [1.0, 0.8, 0.7]}}, "backward": {"rev-vdW-DF2_zero_point_change_to_the_top_eV": 0.04, "rev-vdW-DF2_prefactor_over_the_top_at_300_°C_per_s": "3.8e+10", "log10_rate_constant_per_s": {"rev-vdW-DF2": [-2.2, -0.1, 1.5], "r²SCAN+rVV10": [-3.8, -1.3, 0.4], "optB88-vdW": [-3.1, -0.7, 0.9], "RPBE": [-6.9, -3.9, -1.8], "range": [4.7, 3.8, 3.3], "range_without_RPBE": [1.6, 1.2, 1.1]}}, "from_the_gas": {"about": "Of an ideal gas that is trapped at every collision, and then either leaves or takes this step, on 15 sites a nm².", "collisions_per_site_and_s_at_10_Pa": [9300.0, 8500.0, 7800.0], "log10_chance_per_collision": {"rev-vdW-DF2": [0.0, -0.2, -0.7], "r²SCAN+rVV10": [0.0, -0.2, -0.6], "optB88-vdW": [0.0, -0.3, -0.8], "RPBE": [-10.4, -9.5, -8.8], "range": [10.4, 9.3, 8.2], "range_without_RPBE": [0.0, 0.1, 0.2]}}}, "in_rev-vdW-DF2": {"apart": {"SiH3N(CH3)2*": "N to 1 Si", "N(CH3)2*": "N to 1 Si", "SiH3*": "Si to 1 Si"}, "along_the_path": {"before": {"eV_against_the_top_on_the_structures_mesh": -0.58, "parting_N5–Si10_Å": 1.83, "bonded": "N to 1 Si"}, "top": {"eV_against_the_top_on_the_structures_mesh": 0.0, "parting_N5–Si10_Å": 2.19, "bonded": "N to 1 Si; Si to 1 Si"}, "after": {"eV_against_the_top_on_the_structures_mesh": -0.31, "parting_N5–Si10_Å": 3.75, "bonded": "N to 1 Si; Si to 1 Si"}}, "at_the_top": {"bonds_to_the_slab_Å": {"N5–Si(s)": [1.87], "Si10–Si(s)": [2.56]}, "own_bonds_Å": {"C1–N5": 1.48, "N5–C6": 1.48, "N5–Si10": 2.19, "Si10–H11": 1.5, "Si10–H12": 1.5, "Si10–H13": 1.53}, "bader_charge_e": -0.45, "bader_charges_e": {"C1": 0.29, "N5": -1.4, "C6": 0.29, "Si10": 2.21}, "work_function_eV": {"clean": 4.63, "with_it": 4.22}, "largest_move_of_a_slab_atom_Å": 0.22, "wavenumbers_cm-1": "24i 71 77 110 197 223 245 258 283 298 301 388 491 592 642 814 877 950 1000 1009 1069 1102 1135 1199 1380 1405 1419 1426 1439 1444 1874 2085 2120 2915 2918 2982 2987 3012 3018", "structure_Å": "C1 0.00 0.00 2.36; H2 -0.30 0.05 3.42; H3 1.07 0.25 2.27; H4 -0.58 0.74 1.79; N5 -0.27 -1.36 1.84; C6 0.45 -2.35 2.67; H7 0.22 -3.37 2.32; H8 0.12 -2.26 3.72; H9 1.54 -2.19 2.62; Si10 -2.43 -1.72 1.95; H11 -2.53 -0.61 2.95; H12 -2.05 -3.01 2.61; H13 -3.89 -2.02 1.60; Si(s) 0.14 -1.50 0.02; Si(s) -2.43 -0.75 -0.41"}}, "notes": ["SiH3N(CH3)2* is taken as it lands from the gas, with no full bond from its Si to the slab. A form with one may be much lower, and may be the one in which it lands on another face."], "run_times": ["a search for a fragment's poses with the learned potential PET-MAD (97 atoms): 691 s on 16 vCPUs (Intel Xeon).", "a search for a step's saddles with the learned potential PET-MAD (97 atoms): 1,802 s on 16 vCPUs (AMD EPYC).", "rev-vdW-DF2 search for a saddle and its ends in our DFT code, with the learned potential PET-MAD choosing the steps, 2 runs (97 atoms): 541 to 806 s each on 16 vCPUs (AMD EPYC).", "rev-vdW-DF2 relaxation of a slab in our DFT code (84 atoms): 26 s on 16 vCPUs (AMD EPYC).", "rev-vdW-DF2 single point on a slab in our DFT code, with a search for lower electronic states, 3 runs (84 to 97 atoms): 16 to 554 s each on 16 vCPUs (AMD EPYC, Intel Xeon).", "r²SCAN+rVV10 single point on a slab in our DFT code, with a search for lower electronic states, 2 runs (84 to 97 atoms): 82 to 132 s each on 16 vCPUs (AMD EPYC).", "optB88-vdW single point on a slab in our DFT code, with a search for lower electronic states, 2 runs (84 to 97 atoms): 29 to 192 s each on 16 vCPUs (AMD EPYC, Intel Xeon).", "RPBE single point on a slab in our DFT code, with a search for lower electronic states, 2 runs (84 to 97 atoms): 19 to 53 s each on 16 vCPUs (AMD EPYC, Intel Xeon).", "searches for saddles and their ends with a learned potential, and not DFT (97 atoms): 38 s on one shared H100.", "rev-vdW-DF2 force constants of an adsorbate by finite differences in our DFT code, 3 runs (97 atoms): 319 to 373 s each on 16 vCPUs (AMD EPYC)."]}